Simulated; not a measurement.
{"title": "NH₂* → NH₂(g), at a surface C atom on otherwise H-covered diamond(001)-2×1", "sort": "desorption of a radical", "process": "epitaxy on diamond from the vapour, or its doping, pretreatment or contamination", "equation": "NH₂* → NH₂(g)", "surface": "H-covered diamond(001)-2×1: rows of dimers, eight to a cell. Each dangling bond bears H, except at the reacting site. The site is the two atoms of one dimer (C and C), of which the first bears NH₂ and the second H. The step takes place at the first of those two atoms. In the equation, * marks a group on the surface.", "series": [{"series": "desorption of a radical, as the reaction changes (crystal: diamond; face: (001)-2×1; cover of the other sites: H; other atom's group: H; at a surface C atom)", "what_changes": "the reaction", "here": "NH₂* → NH₂(g)"}, {"series": "desorption of a radical, as the crystal changes (reaction: NH₂* → NH₂(g); face: (001)-2×1; cover of the other sites: H; other atom's group: H)", "what_changes": "the crystal", "here": "diamond, at a surface C atom"}, {"series": "desorption of a radical, as the face changes (reaction: NH₂* → NH₂(g); crystal: diamond; cover of the other sites: H; other atom's group: H; at a surface C atom)", "what_changes": "the face", "here": "(001)-2×1"}], "method": {"slab": "The slab has 7 atomic layers, and was built at the bulk's r²SCAN+rVV10 lattice constants. Its lowest two layers are held, as is the underside's ending of H on dimers. The top's reconstruction and cover were chosen, and weren't tested against others. For this record DFT relaxed all but the 48 held atoms of the slab's 146 (C₁₁₂H₃₃N), in a periodic cell of 10.06 by 10.06 Å at 90° (1.01 nm²) that is 20 Å high.", "dft": "Plane-wave PAW DFT in our DFT code, with a cutoff of 510 eV (around which the plane waves fade out), a 2×2 mesh of k-points shifted from Γ by 0.5 and 0.5 of a step, Gaussian smearing of 0.02 eV and a dipole correction. Each gas is one molecule in a box, at the same cutoff. Structures were converged on r²SCAN+rVV10's own forces, to 0.03 eV/Å unless a doubt says otherwise, by our optimiser, in which a learned potential only chooses the next point. Each energy is then a single point with a search for lower electronic states, magnetic ones included. The values in HSE06-D3(BJ), rev-vdW-DF2, RPBE and ωB97M-V are such single points on r²SCAN+rVV10's structures, and not those methods' own minima or saddles. RPBE has no dispersion term, so can put a state that dispersion binds, as it does a large adsorbed molecule, far too high.", "search": "Where a state's sites or forms were searched, that was done with the potential PET-MAD (PET-MAD-S 1.6, learned from r²SCAN without spin), with D3(BJ) added. DFT relaxed the lowest few, and its lowest is given, passing over any that were seen to have split or swapped atoms. A lower form may exist."}, "known_errors": ["Too few measurements were found to check this sort of step. Against the measured barrier to methyl's desorption from GaAs(001), whose face and coverage needn't be ours, r²SCAN+rVV10 was 0.37 eV too low (19% of its size). On the same structures the error was 0.26 eV (13%) in HSE06-D3(BJ), 0.36 eV (18%) in rev-vdW-DF2, 0.74 eV (38%) in RPBE.", "On our structures, mostly of non-metals, VASP's single points repeated 133 of r²SCAN+rVV10's barriers to 0.008 eV on average (1% of their mean size), and 159 reaction energies to 0.012 eV (1%). A finer k-mesh moved such values by under 0.01 eV on average (under 1%), and by 0.17 eV at most.", "Energies are electronic ones, extrapolated to no smearing, with no zero-point, thermal or entropy terms and no spin–orbit coupling. They hold for this slab and coverage, and the slab's size wasn't varied for this case."], "values": [{"quantity": "desorption energy", "definition": "The energy that it takes to break the C–N bond and carry the radical to the gas, with the surface relaxed before and after. No path between the two was calculated.", "eV": {"r²SCAN+rVV10": 3.89, "HSE06-D3(BJ)": 4.08, "rev-vdW-DF2": 4.15, "RPBE": 3.42, "ωB97M-V": 4.3}, "agreement": "The slab's 4 methods with dispersion agree on the sign, and span 0.41 eV, or 11% of r²SCAN+rVV10's value. RPBE, without dispersion, has the same sign as r²SCAN+rVV10."}], "states": {"about": "All of these are r²SCAN+rVV10's, unless a key names another method. An atom's number is its place in the cell, and a bonded neighbour is any atom within about 1.3 times the sum of the covalent radii, which at a saddle can be a mere contact. Atoms' moments are Hirshfeld's. A slab's gap and edges are those of the whole thin slab at its k-points, surface states and underside included, so they aren't the material's own. Those points omit Γ, so they can overstate even the slab's gap, and serve only to compare states. Where a molecule has no bound empty level, its LUMO is a state of its box. The dipole is the whole cell's, and is positive where its positive end is on top.", "each": [{"state": "the surface before", "formula": "C₁₁₂H₃₃N", "forms_relaxed_by_dft": 2, "bonded_neighbours_Å": {"C6": "N144 1.45, C26 1.55, C22 1.55, C7 1.64", "N144": "H145 1.01, H146 1.01, C6 1.45"}, "bader_charges_e": {"C6": 0.36, "N144": -1.05}, "gap_eV": {"r²SCAN+rVV10": 4.28, "HSE06-D3(BJ)": 4.65}, "band_edges_from_the_vacuum_eV": {"r²SCAN+rVV10": {"highest_filled": -4.59, "lowest_empty": -0.31}, "HSE06-D3(BJ)": {"highest_filled": -5.06, "lowest_empty": -0.41}}, "dipole_e_Å": 0.15, "positions_Å": "C6 4.23 3.77 12.21; C7 5.86 3.77 12.17; C22 3.86 2.50 11.39; C26 3.86 5.04 11.39; N144 3.64 3.78 13.54; H145 3.94 2.95 14.05; H146 3.98 4.57 14.07"}, {"state": "the surface after", "formula": "C₁₁₂H₃₁", "forms_relaxed_by_dft": 2, "bonded_neighbours_Å": {"C6": "C22 1.51, C26 1.51, C7 1.59"}, "bader_charges_e": {"C6": -0.09}, "moments_muB": {"cell": 1.0, "C6": 0.65}, "gap_eV": {"r²SCAN+rVV10": 2.67, "HSE06-D3(BJ)": 3.39}, "band_edges_from_the_vacuum_eV": {"r²SCAN+rVV10": {"highest_filled": -4.39, "lowest_empty": -1.72}, "HSE06-D3(BJ)": {"highest_filled": -4.82, "lowest_empty": -1.44}}, "dipole_e_Å": 0.03, "positions_Å": "C6 4.25 3.77 12.10; C7 5.83 3.77 12.18; C22 3.85 2.50 11.39; C26 3.85 5.04 11.39"}, {"state": "NH₂ in the gas", "formula": "NH₂", "bonded_neighbours_Å": {"N1": "H3 1.03, H2 1.03"}, "bader_charges_e": {"N1": -0.67}, "moments_muB": {"molecule": 1.0, "N1": 0.9}, "homo_lumo_gap_eV": {"r²SCAN+rVV10": 3.94, "HSE06-D3(BJ)": 5.17}}]}, "run_times": ["relaxations with the learned potential PET-MAD and D3(BJ), 2 runs (143 to 146 atoms): 47 to 90 s each on 8 vCPUs (AMD EPYC, Intel Xeon).", "r²SCAN+rVV10 relaxation in our DFT code, with the learned potential PET-MAD choosing the steps, 4 runs (143 to 146 atoms): 61 to 293 s each on 16 vCPUs (Intel Xeon).", "r²SCAN+rVV10 single point in our DFT code, with a search for lower electronic states, 4 runs (143 to 146 atoms): 82 to 115 s each on 16 vCPUs (AMD EPYC, Intel Xeon).", "rev-vdW-DF2 single point in our DFT code, with a search for lower electronic states, 2 runs (143 to 146 atoms): 94 to 118 s each on 16 vCPUs (Intel Xeon).", "RPBE single point in our DFT code, with a search for lower electronic states, 2 runs (143 to 146 atoms): 53 to 59 s each on 16 vCPUs (AMD EPYC, Intel Xeon).", "HSE06-D3(BJ) single point in our DFT code, with a search for lower electronic states, 2 runs (143 to 146 atoms): 274 to 320 s each on 16 vCPUs (AMD EPYC).", "ωB97M-V single point in our DFT code, with a search for lower electronic states, 2 runs (143 to 146 atoms): 942 to 1,564 s each on 16 vCPUs (AMD EPYC, Intel Xeon).", "r²SCAN+rVV10 relaxation of a molecule in our DFT code, with the learned potential PET-MAD choosing the steps (3 atoms): 79 s on 8 vCPUs (Intel Xeon).", "r²SCAN+rVV10 single point of a molecule in our DFT code, with a search for lower electronic states (3 atoms): 37 s on 8 vCPUs (Intel Xeon).", "rev-vdW-DF2 single point of a molecule in our DFT code, with a search for lower electronic states (3 atoms): 15 s on 8 vCPUs (AMD EPYC).", "RPBE single point of a molecule in our DFT code, with a search for lower electronic states (3 atoms): 31 s on 8 vCPUs (Intel Xeon).", "HSE06-D3(BJ) single point of a molecule in our DFT code, with a search for lower electronic states (3 atoms): 20 s on 8 vCPUs (Intel Xeon).", "ωB97M-V single point of a molecule in our DFT code, with a search for lower electronic states (3 atoms): 83 s on 8 vCPUs (Intel Xeon)."]}